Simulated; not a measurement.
{"formula": "ZnP2O6", "space_group": "C2/c", "property": "point defect", "of": {"defect": "In on Zn's site"}, "method": {"name": "HSE06 supercell at one k-point, with the atoms held where r²SCAN left them after a search in PBEsol, and corrected for its size", "program": "VASP 6.6.1, with our DFT code for the band gap and the permittivities, and pydefect 0.10.1 for the correction"}, "notes": ["Charges from +1 to −1 were calculated, in a supercell of 72 atoms whose images lie 9.8 Å apart. There, at one mean-value k-point, away from Γ, VASP relaxed eleven defect structures with PBEsol, and then, with r²SCAN, the best at each charge that the defect held. A relaxation stops, often at its first step in the second functional, once it is predicted to gain under 4 meV more in the first or 8 meV in the second, and that gain is counted. One that runs out of steps may have up to 50 meV left. The size correction (after Kumagai and Oba) uses a static permittivity of 5.6 to 7.5 by axis.", "Only the nearest neighbours are listed, so longer bonds may be left out.", "The remaining notes are on the crystal's structure and ground state.", "The gap in r²SCAN is typically 20 to 30% too narrow, by our tests."], "caution": "Some of these results are doubtful; see the notes after them.", "structure": {"cell": {"a": 9.752, "b": 8.874, "c": 4.982, "beta": 108.44}, "sites": [["Zn", "4e", 0, 0.117, 0.25], ["P", "8f", 0.2132, 0.4101, 0.241], ["O", "8f", 0.125, 0.0734, 0.6578], ["O", "8f", 0.148, 0.494, 0.4584], ["O", "8f", 0.1495, 0.2571, 0.191]], "relaxed_in": "r²SCAN", "starting_structure": "a measured one from the Crystallography Open Database"}, "values": {"host_band_gap_eV": 7.08, "stable_charges": [1, -1], "further_charges_may_be_stable": true, "transition_levels": [{"charges": "+1/-1", "above_valence_band_eV": 5.85, "below_conduction_band_eV": 1.23}]}, "ground_state": {"method": "r²SCAN", "program": "our DFT code", "energy_above_hull_meV_per_atom": 0, "magnetic_order": "none"}, "notes_on_the_results": {"notes": ["VASP then ran HSE06 on three of the defect's structures and on the perfect cell, with the atoms held. Those are the states that were stable in r²SCAN or might become so, and the hybrid hasn't tested any other charge. The valence-band top is the perfect cell's highest level, moved by r²SCAN's step from its k-point to the true top, and the gap of 7.1 eV is HSE06's by our DFT code.", "As the Fermi level rises through the gap, the defect's charge goes from +1 to −1. (+1/−1) lies 5.85 eV above the valence-band top and 1.23 eV below the conduction-band bottom. It takes more than one electron at once, but there the charge 0 lies 0.06 eV higher, so near that a negative U isn't shown.", "Counting from the valence-band top, the study from r²SCAN's energies, in the same gap, has (+1/−1) at 5.79 eV.", "At a charge of +1, it has 6 O at 2.09 to 2.20 Å, where Zn had 6 O at 2.01 to 2.22 Å. At a charge of −1, it has 6 O at 2.39 to 2.71 Å, where Zn had 6 O at 2.01 to 2.22 Å, and lies 0.5 Å off the site, and 2 O atoms have moved 0.7 to 0.8 Å away from the defect's site.", "HSE06 often makes so wide a gap too narrow, by a few tenths of an eV or, in the widest, by over 2 eV, so levels may lie further from one edge or both than is given, and one just inside the true gap may be missed."], "on_the_method": {"known_error": "Twenty donors' levels were 0.13 eV from measured ones on average, but the eight deeper than 0.1 eV were 0.3 off and the worst 1.2."}}, "run_times": {"this_property": ["Our DFT code, r²SCAN single point (18 atoms, 48 k-points): 9 s on 4 vCPUs (AMD EPYC).", "Our DFT code, HSE06 single point with band energies (18 atoms, 30 k-points, bands at 3 k-points): 57 s on 16 vCPUs (AMD EPYC).", "Our DFT code, r²SCAN single point with band energies (18 atoms, 90 k-points, bands at 4 k-points): 16 s on 4 vCPUs (AMD EPYC).", "Our DFT code, r²SCAN DFPT Γ-point phonons, permittivity and Born charges with their ground state (18 atoms, 48 k-points, further k-points of its own for the field's response): 29 s on 16 vCPUs (AMD EPYC).", "pydefect, finite-size charge corrections, 12 runs: 2 to 3 s each on 4 vCPUs (AMD EPYC), summing to 26 s.", "Its runs, timed or not, include those on the perfect crystal, and the semilocal search for the defect's structures."]}}